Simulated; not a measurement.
{"formula": "NaSrFe4As4", "space_group": "Cmmm", "property": "Mössbauer parameters", "of": {"nucleus": "57Fe"}, "method": {"name": "r²SCAN", "program": "dft", "known_error": ""}, "notes": ["The parameters are for atoms at rest. Velocities are for the γ ray of 14.41 keV. The splitting has the sign of eQVzz, for the excited level's tabulated quadrupole moment Q of +160 mb (Stone, IAEA, INDC(NDS)-0833, 2021).", "The isomer shift is against α-iron, at room temperature, from the density at the nucleus by a straight line that is fitted to the measured shifts of 37 sites. A negative field opposes the moment. The field's orbital and dipolar parts are left out. It isn't given as a value for a metal that is under two thirds Fe or has a platinum metal, since in our tests it was 8 to 20 T too small in FeNi, FePt and FeRh, so a small one can even have the wrong sign.", "The gradients are those of the magnetic state, whose order, uneven filling of the orbitals or slight distortion can give a site a gradient or an asymmetry that the structure's symmetry forbids.", "Where the asymmetry is near 1, the signs and Vzz's axis say little.", "The remaining notes are on the crystal's structure and ground state.", "r²SCAN puts the magnetic metals Cr, Fe and Co too low in energy beside many of their compounds, so one that has been made can seem unstable, most of all where that element is among its competing phases.", "In square sheets of Fe in tetrahedra, r²SCAN gives moments that are too large, and often a gap. Real crystals with such sheets are mostly metals, with smaller moments or, as in FeSe and LiFeAs, no magnetic order.", "r²SCAN can give a metal moments that are too large, or that the real one lacks, and can choose the wrong order."], "values": {"sites": {"Fe": {"isomer_shift_mm_per_s": 0.34, "quadrupole_splitting_mm_per_s": 0.56, "Vzz_1e21_V_per_m2": 3.0, "asymmetry": 0.89, "Vzz_axis": "at 80° to its shortest bond (to As)", "contact_hyperfine_field_T": null, "spin_moment_in_atomic_sphere_μB": 2.87}}}, "structure": {"cell": {"a": 5.646, "b": 13.01, "c": 5.346}, "sites": [["Na", "2a", 0, 0, 0], ["Sr", "2c", 0.5, 0, 0.5], ["Fe", "8m", 0.25, 0.25, 0.2627], ["As", "4i", 0, 0.3575, 0], ["As", "4j", 0, 0.1339, 0.5]], "relaxed_in": "r²SCAN", "starting_structure": "a calculated one, made by putting other elements into a structure from the Materials Project or the Crystallography Open Database and relaxing it with the learned potential PET-OMat"}, "ground_state": {"method": "r²SCAN", "program": "dft", "energy_above_hull_meV_per_atom": 1, "magnetic_order": "antiferromagnetic"}, "notes_on_the_results": {"notes": ["At Fe the calculation gives a contact hyperfine field of −8.9 T.", "By Löwdin's projections, Fe's d orbitals hold 6.66 electrons, and dxy + dx²−y² − (dxz + dyz)/2 − dz² is +0.07, with z along the axis of Vzz. These counts move charge from anions to cations, so they compare only between sites with like neighbours, and to about 0.03 electron. A positive imbalance makes Vzz more positive, but uneven p orbitals, which aren't counted, often outweigh it."]}, "run_times": {"this_property": ["r²SCAN single point with electric field gradients, 2 runs (20 atoms, spin-polarised): 41 s (240 k-points) and 60 s (480 k-points) on 16 vCPUs (Intel Xeon).", "r²SCAN single point (20 atoms, 240 k-points, spin-polarised): 29 s on 16 vCPUs (AMD EPYC).", "Together these used 35 vCPU-minutes."]}}